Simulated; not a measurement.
{"formula": "AgBi3Se5", "space_group": "C2/m", "property": "refractive index and optical absorption", "method": {"name": "r²SCAN with spin–orbit coupling, by independent particles, with the shift that would give HSE06's gap without the coupling, and without excitons, local fields or phonons", "program": "dft", "known_error": "In our tests it missed 15 measured gaps of compounds of Tl, Pb or Bi by 0.4 eV on average, mostly too low, and eight refractive indices were 4% too high."}, "notes": ["Each transition is smeared by 0.1 eV, which limits how well an onset is placed.", "The remaining notes are on the crystal's structure and ground state.", "The ground state's band edges weren't searched for again with spin–orbit coupling, so its gap with that may be too wide. The ground state's two gaps alone don't show whether spin–orbit coupling has inverted the bands.", "r²SCAN+rVV10 puts Cu's and Ag's filled d levels too high, so such a compound's gap is typically 0.6 to 1.1 eV too narrow, and can close.", "With spin–orbit coupling a gap in r²SCAN+rVV10 is usually too narrow, unless the bands are inverted, so it needn't be nearer the real one than the gap without."], "caution": "Some of these results are doubtful; see the notes after them.", "values": {"refractive_index_at_long_wavelengths": 4.74, "electronic_permittivity": 22.4, "refractive_index_at_589_nm": 4.93, "refractive_index_at_589_nm_by_polarisation": {"at 22° from c": 4.54, "along b": 5.02, "at 17° from a": 5.22}, "birefringence_at_long_wavelengths": 0.45, "birefringence_at_589_nm": 0.681, "abbe_number": null, "onset_of_direct_absorption_at_1_per_μm_eV": 0.47, "onset_above_band_gap_eV": 0.09, "onset_of_direct_absorption_at_10_per_μm_eV": 1.2, "direct_absorption_at_589_nm_per_μm": 54, "efficiency_of_an_ideal_solar_cell_0.5_μm_thick_by_direct_absorption_percent": 8.6}, "structure": {"cell": {"a": 13.796, "b": 4.157, "c": 17.242, "beta": 94.49}, "sites": [["Ag", "2a", 0, 0, 0], ["Ag", "2d", 0, 0.5, 0.5], ["Bi", "4i", 0.0262, 0, 0.2835], ["Bi", "4i", 0.2407, 0, 0.6082], ["Bi", "4i", 0.2788, 0, 0.107], ["Se", "4i", 0.0738, 0, 0.8627], ["Se", "4i", 0.1359, 0, 0.4463], ["Se", "4i", 0.3408, 0, 0.7587], ["Se", "4i", 0.354, 0, 0.9651], ["Se", "4i", 0.4063, 0, 0.3569]], "relaxed_in": "r²SCAN+rVV10", "starting_structure": "a guess, made by putting other elements into another crystal's structure, and relaxing or resizing it with learned potentials"}, "ground_state": {"method": "r²SCAN+rVV10", "program": "dft", "energy_above_hull_meV_per_atom": 4, "magnetic_order": "none"}, "notes_on_the_results": {"notes": ["Every transition is moved up by 0.27 eV, which without the coupling would make the least direct gap 0.82 eV, as in HSE06. The coupling narrows r²SCAN's least direct gap by 0.40 eV, to 0.16 eV, which the shift makes 0.43 eV. It narrows r²SCAN's band gap by 0.37 eV, and the same change turns the 0.75 eV in HSE06 into 0.38 eV.", "The polarisations' onsets lie close together: their spread, from where one reaches 1 per μm to where all do, is 0.07 eV.", "Up to 7 eV, the mean ε₂, smoothed by 0.1 eV, has peaks of 4.4 at 0.7 eV and 28 at 2.3 eV.", "Light of 589 nm lies above the direct gap, so the index there is the real part of a complex one, which we haven't tested and which can change fast with the wavelength. The mean index doesn't rise from 656 nm to 486, where it is 5.00 and 3.81, so it has no Abbe number.", "Sunlight (AM1.5G) offers 67.1 mA/cm² above the band gap of 0.38 eV, of which a film 500 nm thick on a mirror, with no reflection at its front, absorbs 65.6. With only the radiative loss of a perfect absorber with that gap, a film's efficiency would be 8.6%. That is as uncertain as the absorption near the edge.", "Without the coupling, by the same functional and shift, absorption would reach 1 per μm at 1.13 eV, which is 0.38 eV above its band gap of 0.75 eV; the spread between polarisations would be 0.12 eV; at 589 nm the absorption would be 30 per μm and the index 5.71; a film's efficiency would be 19.0%.", "The shift exceeds the unshifted direct gap with the coupling, so the strength of the absorption near the edge is uncertain.", "HSE06's own gap with the coupling is 0.28 eV, where this spectrum takes 0.38."]}, "run_times": {"this_property": ["r²SCAN single point (18 atoms, 24 k-points): 15 s on 4 vCPUs (AMD EPYC).", "r²SCAN single point (18 atoms, 90 k-points): 17 s on 16 vCPUs (Intel Xeon).", "r²SCAN single point with band energies, 2 runs (18 atoms, 48 k-points): 18 s (bands at 39 k-points) and 40 s (bands at 110 k-points) on 16 vCPUs (AMD EPYC).", "HSE06 single point with band energies (18 atoms, 40 k-points, bands at 6 k-points): 50 s on 32 vCPUs (AMD EPYC).", "HSE06 single point (18 atoms, 40 k-points): 38 s on 32 vCPUs (AMD EPYC).", "r²SCAN+SOC single point with band energies (18 atoms, 40 k-points, with a search for the band edges over many further k-points): 42 s on 16 vCPUs (AMD EPYC).", "r²SCAN+SOC ground state and band symmetries (18 atoms, 72 k-points): 5.5 min on 16 vCPUs (AMD EPYC).", "r²SCAN+SOC single point with independent-particle optics (18 atoms, 54 k-points, 432-point k-mesh for the optics, 464 bands): 11 min on 16 vCPUs (AMD EPYC).", "r²SCAN single point with independent-particle optics, 2 runs (18 atoms, 232 bands): 51 s (80 k-points, 40-point k-mesh for the optics, k·p interpolation between the k-points) and 88 s (54 k-points, 432-point k-mesh for the optics) on 16 vCPUs (AMD EPYC).", "Together these used 6.5 vCPU-hours."]}}